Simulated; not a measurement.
{"material": "Al on GaSb(110)", "family": "semiconductors under one contact", "design": {"semiconductor": "GaSb", "face": "(110)", "contact": "Al"}, "name": "Al on GaSb(110)", "semiconductor": "GaSb", "semiconductor_face": "(110)", "contact": "Al", "contact_structure": "fcc", "contact_space_group": "Fm-3m", "spin": "none, so any magnetic order is left out", "terminating_element": null, "segregated_element": null, "method": "Periodic cells of alternating semiconductor and contact, each with two interfaces and its own orientation of the contact, which takes the strain. The learned potential PET-MAD chose each cell's endings and arrangement. Our DFT code then relaxed all but the semiconductor's middle in r²SCAN (PAW, 480 eV). A barrier joins r²SCAN's Fermi level to the bulk's HSE06 band edges through the electrostatic potential in that middle, with spin–orbit coupling in the valence edge. It and the interface energy are means of the cell's two interfaces. The interface energy is against the bulk semiconductor and the strained contact, whose strain energy is the learned potential's, at the chemical potentials given, which are in the middle of any range that is left free, and against the pure element for any added atoms. That with no reservoir has each cell at the potentials that favour it least, of those that the two crystals allow. A relaxation has settled once its forces are under 0.12 eV/Å and the next step promises under 0.03 eV, or once they are under 0.35 eV/Å and two steps have gained under 0.03 eV.", "check_against_measurements": {"summary": "The calculated electron barriers were compared with 84 published values, for cleanly laid metals and a few silicides on 16 semiconductors, and their difference between two semiconductors under one contact was 0.42 eV off (root mean square), or 0.38 eV without two partly finished cases. Diamond, SiC, GaN and ZnO were then set aside, as their barriers had been 0.6 to 1.2 eV off in separate checks of changing the contact, and on the other eleven it was 0.30 eV off, against 0.58 eV for predicting none, with barriers that were 0.16 eV too low on average, and nearly 0.4 eV on ZnS, ZnTe and CdTe. The difference between two contacts on one III–V crystal was worse than predicting none, and so was that between two nitrides or other such compounds on Si or Ge. On Ge, counting a later comparison, six of the seven contacts that were calculated under 0.35 eV measure 0.49 to 0.60. The ordered alloys, InAs, GaSb, AlSb, AlP, BP, BAs, BeTe, CdSe, the polar faces of CdS, compound contacts on any of these but Si and Ge, hole barriers, interface energies and the effect of changing the face are unchecked.", "properties": {"electron barrier": {"bar": "missed, with an error in a change of 0.42 eV, against a bar of 0.40 and 1.50 for predicting no change, once two partly finished cases are counted", "least_change_taken_as_resolved": "0.45 eV"}}, "failed": {"a barrier's change between two contacts on one III–V crystal": "an error in a change of 0.22 eV, against a bar of 0.40 and 0.17 for predicting no change", "a barrier's change between two nitrides or other such compounds on Si or Ge": "an error in a change of 0.36 eV, against a bar of 0.40 and 0.26 for predicting no change"}}, "notes": ["every interface is clean and at 0 K; the search lets the outer 3 to 4 Å of each crystal mix, which for a reactive metal can take up most or all of the contact, as that may be only 11 Å thick", "the search is short and can miss the lowest arrangement, and the barriers have no image lowering or band bending", "the k-mesh is shifted to leave out the zone's centre, so states at a band's very edge aren't sampled; a negative barrier means that the Fermi level lies in the band, and its size is rough", "VASP supplied the band edges' small steps from the k-mesh to the true extrema, and the spin–orbit shift"], "caution": "Some of these results are doubtful; see the notes after them.", "electron_barrier_eV": 0.4, "hole_barrier_eV": 0.14, "hse06_band_gap_eV": 0.54, "interface_energy_J_per_m2": 0.91, "interface_energy_with_no_reservoir_J_per_m2": 0.92, "values_are": "means over the cells", "cells_without_a_result": 0, "barrier_standard_error_eV": 0.07, "barrier_standard_error_is": "from the 0.14 eV by which such a contact's cells usually scatter", "chemical_potentials_against_the_elements_eV": {"Ga": -0.23, "Sb": -0.23, "Al": 0.0}, "cells": [{"contact_face": "(111)", "contact_strains_percent": [2.4, 0.3], "area_angstrom2": 106.4, "formula": "Al88Ga52Sb52", "electron_barrier_eV": 0.35, "hole_barrier_eV": 0.19, "interface_energy_J_per_m2": 0.87, "k_mesh": [4, 2, 1], "largest_force_eV_per_angstrom": 0.049, "relaxation_settled": true, "thickest_mixed_layer_angstrom": 0.0, "contact_atoms": 88, "contact_atoms_over_3.6_angstrom_from_the_semiconductors": 62, "structure_from_the_learned_potential": {"lattice_angstrom": [[-8.672, 0.0, 0.0], [-4.336, -12.264, 0.0], [-5.133, -3.871, 42.33]], "species": ["Al", "Al", "Al", "Al", "Al", "Al", "Al", "Al", "Al", "Al", "Al", "Al", "Al", "Al", "Al", "Al", "Al", "Al", "Al", "Al", "Al", "Al", "Al", "Al", "Al", "Al", "Al", "Al", "Al", "Ga", "Sb", "Ga", "Sb", "Sb", "Ga", "Ga", "Sb", "Ga", "Sb", "Sb", "Ga", "Ga", "Sb", "Sb", "Ga", "Sb", "Sb", "Ga", "Ga", "Ga", "Ga", "Sb", "Sb", "Ga", "Ga", "Sb", "Sb", "Sb", "Sb", "Ga", "Ga", "Sb", "Sb", "Sb", "Sb", "Ga", "Ga", "Ga", "Ga", "Sb", "Sb", "Sb", "Sb", "Ga", "Ga", "Ga", "Ga", "Sb", "Sb", "Sb", "Sb", "Ga", "Ga", "Ga", "Ga", "Sb", "Sb", "Sb", "Sb", "Ga", "Ga", "Ga", "Ga", "Sb", "Sb", "Sb", "Sb", "Ga", "Ga", "Ga", "Ga", "Sb", "Sb", "Sb", "Sb", "Ga", "Ga", "Ga", "Ga", "Sb", "Ga", "Sb", "Sb", "Ga", "Sb", "Ga", "Ga", "Ga", "Ga", "Sb", "Ga", "Ga", "Sb", "Sb", "Sb", "Sb", "Sb", "Ga", "Sb", "Sb", "Ga", "Ga", "Ga", "Al", "Al", "Al", "Al", "Al", "Al", "Al", "Al", "Al", "Al", "Al", "Al", "Al", "Al", "Al", "Al", "Al", "Al", "Al", "Al", "Al", "Al", "Al", "Al", "Al", "Al", "Al", "Al", "Al", "Al", "Al", "Al", "Al", "Al", "Al", "Al", "Al", "Al", "Al", "Al", "Al", "Al", "Al", "Al", "Al", "Al", "Al", "Al", "Al", "Al", "Al", "Al", "Al", "Al", "Al", "Al", "Al", "Al", "Al"], "cartesian_positions_angstrom": [[-4.341, -7.671, -18.893], [-11.532, -10.182, -18.878], [-5.823, -10.184, -18.884], [-5.772, -0.34, -18.858], [-2.908, -0.343, -18.859], [-8.678, -0.377, -18.85], [-2.903, -5.26, -18.845], [-5.78, -5.257, -18.844], [-8.676, -5.308, -18.821], [-10.096, -7.729, -18.828], [-7.256, -7.728, -18.832], [-7.228, -2.8, -18.753], [-1.455, -2.8, -18.752], [-4.34, -2.799, -18.734], [-8.677, -10.135, -18.7], [-4.343, -10.944, -16.71], [-5.729, -8.536, -16.702], [-11.626, -8.536, -16.698], [-8.685, -3.735, -16.556], [-10.14, -6.17, -16.549], [-1.464, -1.04, -16.54], [-7.222, -1.04, -16.541], [-7.22, -6.17, -16.544], [-4.343, -1.015, -16.499], [-2.876, -3.735, -16.494], [-5.815, -3.734, -16.491], [-10.162, -10.894, -16.42], [-7.195, -10.896, -16.42], [-4.341, -6.091, -16.408], [-10.642, -9.268, -14.304], [-8.676, -7.39, -14.288], [-6.71, -9.268, -14.305], [-8.667, -1.61, -14.122], [-4.338, -7.722, -14.106], [-2.221, -3.186, -14.093], [-6.437, -3.182, -14.084], [-4.329, -1.541, -13.865], [-4.332, -12.21, -11.996], [-10.83, -10.663, -11.998], [-6.506, -10.662, -11.999], [-8.668, -6.147, -11.931], [-4.332, -6.188, -11.896], [-6.494, -4.653, -11.887], [-2.169, -4.653, -11.89], [-8.667, -12.165, -11.834], [-8.669, -1.503, -9.808], [-8.67, -7.689, -9.773], [-10.845, -9.204, -9.767], [-6.492, -9.203, -9.768], [-6.504, -3.052, -9.761], [-2.162, -3.052, -9.763], [-4.333, -1.516, -9.736], [-4.332, -7.678, -9.718], [-8.67, -6.138, -7.598], [-8.671, -0.006, -7.597], [-6.502, -10.735, -7.596], [-10.84, -10.736, -7.596], [-2.158, -4.59, -7.594], [-6.511, -4.59, -7.592], [-4.334, -6.111, -7.572], [-4.334, 0.006, -7.57], [-8.672, -7.665, -5.42], [-4.336, -7.665, -5.42], [-4.336, -1.533, -5.42], [-8.672, -1.533, -5.42], [-6.504, -3.066, -5.42], [-2.168, -3.066, -5.42], [-6.504, -9.198, -5.42], [-10.84, -9.198, -5.42], [-6.504, -4.599, -3.252], [-2.168, -4.599, -3.252], [-6.504, -10.731, -3.252], [-10.84, -10.731, -3.252], [-4.336, 0.0, -3.252], [0.0, 0.0, -3.252], [-4.336, -6.132, -3.252], [-8.672, -6.132, -3.252], [-4.336, -1.533, -1.084], [-8.672, -1.533, -1.084], [-4.336, -7.665, -1.084], [-8.672, -7.665, -1.084], [-6.504, -9.198, -1.084], [-10.84, -9.198, -1.084], [-2.168, -3.066, -1.084], [-6.504, -3.066, -1.084], [-6.504, -10.731, 1.084], [-10.84, -10.731, 1.084], [-2.168, -4.599, 1.084], [-6.504, -4.599, 1.084], [-4.336, -6.132, 1.084], [-8.672, -6.132, 1.084], [0.0, 0.0, 1.084], [-4.336, 0.0, 1.084], [-4.336, -7.665, 3.252], [-8.672, -7.665, 3.252], [-8.672, -1.533, 3.252], [-4.336, -1.533, 3.252], [-2.168, -3.066, 3.252], [-6.504, -3.066, 3.252], [-10.84, -9.198, 3.252], [-6.504, -9.198, 3.252], [-2.168, -4.599, 5.42], [-6.504, -4.599, 5.42], [-10.84, -10.731, 5.42], [-6.504, -10.731, 5.42], [0.0, 0.0, 5.42], [-4.336, 0.0, 5.42], [-8.672, -6.132, 5.42], [-4.336, -6.132, 5.42], [-8.685, -1.54, 7.581], [-6.513, -3.065, 7.581], [-4.34, -1.541, 7.584], [-4.335, -7.672, 7.587], [-10.845, -9.196, 7.581], [-8.687, -7.666, 7.592], [-6.513, -9.185, 7.598], [-2.175, -3.1, 7.633], [-4.347, -12.18, 9.673], [-8.686, -12.185, 9.68], [-6.513, -4.656, 9.718], [-4.342, -6.158, 9.762], [-8.688, -6.159, 9.775], [-10.853, -10.66, 9.787], [-6.519, -10.694, 9.79], [-2.181, -4.626, 9.858], [-8.655, -1.516, 11.762], [-4.357, -1.5, 11.798], [-6.506, -3.111, 11.846], [-4.543, -7.659, 12.002], [-8.535, -7.667, 12.015], [-2.173, -3.077, 12.068], [-10.881, -9.225, 12.094], [-6.538, -9.526, 12.231], [-5.078, -5.928, 14.237], [-10.915, -10.793, 14.23], [-8.059, -5.935, 14.25], [-8.042, -0.884, 14.321], [-5.145, -0.897, 14.333], [-5.163, -10.718, 14.338], [-6.58, -3.558, 14.346], [-3.651, -3.546, 14.364], [-8.012, -10.716, 14.362], [-9.493, -3.541, 14.365], [-2.257, -0.916, 14.41], [-2.232, -5.932, 14.514], [-9.542, -8.366, 14.533], [-3.602, -8.368, 14.529], [-6.58, -6.719, 16.508], [-3.702, -1.792, 16.595], [-6.588, -1.783, 16.6], [-0.792, -1.79, 16.598], [-5.166, -9.134, 16.628], [-7.996, -9.133, 16.641], [-12.361, -11.588, 16.656], [-9.476, -11.594, 16.66], [-6.582, -11.559, 16.651], [-5.142, -4.248, 16.661], [-8.019, -4.247, 16.672], [-3.728, -6.685, 16.685], [-2.241, -4.235, 16.679], [-9.431, -6.684, 16.7], [-10.916, -9.19, 16.756], [-10.922, -7.502, 18.971], [-5.152, -7.508, 18.934], [-3.716, -9.952, 18.954], [-8.005, -7.507, 18.942], [-6.576, -9.96, 18.939], [-0.797, -0.158, 18.907], [-9.45, -9.956, 18.953], [-3.691, -0.162, 18.917], [-2.244, -2.594, 18.917], [-6.587, -0.148, 18.936], [-5.143, -2.604, 18.904], [-3.695, -5.059, 18.956], [-8.022, -2.6, 18.917], [-6.579, -5.078, 18.915], [-9.468, -5.05, 18.966], [-3.693, -8.302, 21.247], [-6.585, -8.304, 21.257], [-5.142, -10.765, 21.212], [-9.468, -8.308, 21.228], [-8.008, -10.78, 21.201], [-2.229, -0.961, 21.212], [-10.932, -10.771, 21.201], [-5.134, -0.961, 21.191], [-3.688, -3.412, 21.195], [-8.047, -0.96, 21.211], [-6.585, -3.421, 21.184], [-5.14, -5.875, 21.238], [-9.472, -3.39, 21.226], [-8.03, -5.869, 21.235], [-2.239, -5.866, 21.246]]}, "structure_relaxed_in_r2scan": {"lattice_angstrom": [[-8.672, 0.0, 0.0], [-4.336, -12.264, 0.0], [-5.118, -3.781, 42.31]], "species": ["Al", "Al", "Al", "Al", "Al", "Al", "Al", "Al", "Al", "Al", "Al", "Al", "Al", "Al", "Al", "Al", "Al", "Al", "Al", "Al", "Al", "Al", "Al", "Al", "Al", "Al", "Al", "Al", "Al", "Ga", "Sb", "Ga", "Sb", "Sb", "Ga", "Ga", "Sb", "Ga", "Sb", "Sb", "Ga", "Ga", "Sb", "Sb", "Ga", "Sb", "Sb", "Ga", "Ga", "Ga", "Ga", "Sb", "Sb", "Ga", "Ga", "Sb", "Sb", "Sb", "Sb", "Ga", "Ga", "Sb", "Sb", "Sb", "Sb", "Ga", "Ga", "Ga", "Ga", "Sb", "Sb", "Sb", "Sb", "Ga", "Ga", "Ga", "Ga", "Sb", "Sb", "Sb", "Sb", "Ga", "Ga", "Ga", "Ga", "Sb", "Sb", "Sb", "Sb", "Ga", "Ga", "Ga", "Ga", "Sb", "Sb", "Sb", "Sb", "Ga", "Ga", "Ga", "Ga", "Sb", "Sb", "Sb", "Sb", "Ga", "Ga", "Ga", "Ga", "Sb", "Ga", "Sb", "Sb", "Ga", "Sb", "Ga", "Ga", "Ga", "Ga", "Sb", "Ga", "Ga", "Sb", "Sb", "Sb", "Sb", "Sb", "Ga", "Sb", "Sb", "Ga", "Ga", "Ga", "Al", "Al", "Al", "Al", "Al", "Al", "Al", "Al", "Al", "Al", "Al", "Al", "Al", "Al", "Al", "Al", "Al", "Al", "Al", "Al", "Al", "Al", "Al", "Al", "Al", "Al", "Al", "Al", "Al", "Al", "Al", "Al", "Al", "Al", "Al", "Al", "Al", "Al", "Al", "Al", "Al", "Al", "Al", "Al", "Al", "Al", "Al", "Al", "Al", "Al", "Al", "Al", "Al", "Al", "Al", "Al", "Al", "Al", "Al"], "cartesian_positions_angstrom": [[-4.355, -7.706, -18.912], [-11.547, -10.21, -18.873], [-5.829, -10.211, -18.867], [-5.77, -0.367, -18.867], [-2.925, -0.368, -18.848], [-8.693, -0.388, -18.854], [-2.922, -5.277, -18.847], [-5.782, -5.292, -18.868], [-8.673, -5.34, -18.828], [-10.107, -7.747, -18.843], [-7.264, -7.753, -18.83], [-7.233, -2.836, -18.802], [-1.467, -2.827, -18.795], [-4.355, -2.843, -18.755], [-8.685, -10.163, -18.741], [-4.349, -10.986, -16.675], [-5.734, -8.543, -16.703], [-11.632, -8.536, -16.712], [-8.684, -3.729, -16.613], [-10.139, -6.152, -16.553], [-1.454, -1.114, -16.561], [-7.244, -1.099, -16.573], [-7.226, -6.175, -16.546], [-4.34, -1.066, -16.518], [-2.877, -3.701, -16.512], [-5.812, -3.716, -16.515], [-10.161, -10.913, -16.434], [-7.193, -10.918, -16.442], [-4.347, -6.084, -16.418], [-10.629, -9.289, -14.317], [-8.661, -7.389, -14.269], [-6.696, -9.284, -14.307], [-8.663, -1.574, -14.096], [-4.332, -7.699, -14.098], [-2.223, -3.172, -14.097], [-6.424, -3.167, -14.094], [-4.325, -1.51, -13.853], [-4.326, -12.193, -11.971], [-10.833, -10.64, -11.986], [-6.494, -10.644, -11.984], [-8.666, -6.134, -11.922], [-4.328, -6.161, -11.882], [-6.497, -4.635, -11.894], [-2.163, -4.634, -11.892], [-8.664, -12.134, -11.82], [-8.667, -1.494, -9.798], [-8.668, -7.676, -9.766], [-10.846, -9.185, -9.759], [-6.488, -9.184, -9.76], [-6.5, -3.041, -9.769], [-2.162, -3.04, -9.769], [-4.332, -1.504, -9.736], [-4.331, -7.656, -9.709], [-8.67, -6.131, -7.598], [-8.67, -0.002, -7.594], [-6.501, -10.73, -7.596], [-10.84, -10.73, -7.596], [-2.158, -4.58, -7.597], [-6.51, -4.58, -7.596], [-4.334, -6.101, -7.568], [-4.334, 0.008, -7.57], [-8.672, -7.665, -5.42], [-4.336, -7.665, -5.42], [-4.336, -1.533, -5.42], [-8.672, -1.533, -5.42], [-6.504, -3.066, -5.42], [-2.168, -3.066, -5.42], [-6.504, -9.198, -5.42], [-10.84, -9.198, -5.42], [-6.504, -4.599, -3.252], [-2.168, -4.599, -3.252], [-6.504, -10.731, -3.252], [-10.84, -10.731, -3.252], [-4.336, 0.0, -3.252], [0.0, 0.0, -3.252], [-4.336, -6.132, -3.252], [-8.672, -6.132, -3.252], [-4.336, -1.533, -1.084], [-8.672, -1.533, -1.084], [-4.336, -7.665, -1.084], [-8.672, -7.665, -1.084], [-6.504, -9.198, -1.084], [-10.84, -9.198, -1.084], [-2.168, -3.066, -1.084], [-6.504, -3.066, -1.084], [-6.504, -10.731, 1.084], [-10.84, -10.731, 1.084], [-2.168, -4.599, 1.084], [-6.504, -4.599, 1.084], [-4.336, -6.132, 1.084], [-8.672, -6.132, 1.084], [0.0, 0.0, 1.084], [-4.336, 0.0, 1.084], [-4.336, -7.665, 3.252], [-8.672, -7.665, 3.252], [-8.672, -1.533, 3.252], [-4.336, -1.533, 3.252], [-2.168, -3.066, 3.252], [-6.504, -3.066, 3.252], [-10.84, -9.198, 3.252], [-6.504, -9.198, 3.252], [-2.168, -4.599, 5.42], [-6.504, -4.599, 5.42], [-10.84, -10.731, 5.42], [-6.504, -10.731, 5.42], [0.0, 0.0, 5.42], [-4.336, 0.0, 5.42], [-8.672, -6.132, 5.42], [-4.336, -6.132, 5.42], [-8.688, -1.541, 7.583], [-6.516, -3.068, 7.583], [-4.344, -1.543, 7.582], [-4.338, -7.684, 7.574], [-10.849, -9.202, 7.575], [-8.692, -7.68, 7.576], [-6.516, -9.196, 7.603], [-2.179, -3.098, 7.633], [-4.354, -12.186, 9.678], [-8.693, -12.188, 9.677], [-6.529, -4.689, 9.692], [-4.346, -6.171, 9.739], [-8.715, -6.168, 9.744], [-10.86, -10.661, 9.779], [-6.526, -10.695, 9.801], [-2.196, -4.624, 9.85], [-8.655, -1.554, 11.766], [-4.419, -1.542, 11.777], [-6.532, -3.2, 11.84], [-4.572, -7.647, 12.003], [-8.543, -7.658, 11.999], [-2.2, -3.096, 12.068], [-10.893, -9.249, 12.104], [-6.556, -9.535, 12.235], [-5.079, -5.93, 14.262], [-10.907, -10.824, 14.257], [-8.055, -5.932, 14.27], [-8.045, -0.915, 14.336], [-5.093, -0.902, 14.341], [-5.148, -10.735, 14.359], [-6.573, -3.543, 14.37], [-3.635, -3.514, 14.403], [-8.006, -10.709, 14.365], [-9.484, -3.511, 14.395], [-2.236, -0.904, 14.489], [-2.229, -5.901, 14.489], [-9.539, -8.373, 14.524], [-3.596, -8.383, 14.535], [-6.571, -6.73, 16.547], [-3.699, -1.799, 16.638], [-6.57, -1.77, 16.601], [-0.768, -1.809, 16.636], [-5.151, -9.14, 16.653], [-7.992, -9.133, 16.646], [-12.34, -11.601, 16.677], [-9.475, -11.587, 16.702], [-6.588, -11.545, 16.672], [-5.148, -4.259, 16.692], [-7.995, -4.259, 16.674], [-3.709, -6.685, 16.688], [-2.228, -4.253, 16.695], [-9.415, -6.688, 16.682], [-10.905, -9.184, 16.762], [-10.916, -7.482, 18.96], [-5.147, -7.482, 18.923], [-3.72, -9.942, 18.949], [-7.99, -7.483, 18.924], [-6.572, -9.949, 18.935], [-0.794, -0.148, 18.921], [-9.45, -9.941, 18.955], [-3.689, -0.147, 18.925], [-2.242, -2.579, 18.921], [-6.584, -0.144, 18.938], [-5.146, -2.592, 18.905], [-3.69, -5.031, 18.962], [-8.008, -2.592, 18.926], [-6.58, -5.049, 18.925], [-9.462, -5.037, 18.966], [-3.689, -8.279, 21.22], [-6.579, -8.269, 21.233], [-5.136, -10.729, 21.2], [-9.457, -8.271, 21.203], [-7.994, -10.749, 21.186], [-2.231, -0.947, 21.214], [-10.927, -10.739, 21.176], [-5.128, -0.941, 21.184], [-3.679, -3.392, 21.184], [-8.045, -0.944, 21.211], [-6.576, -3.393, 21.173], [-5.13, -5.845, 21.224], [-9.46, -3.377, 21.203], [-8.035, -5.834, 21.222], [-2.224, -5.837, 21.244]]}}, {"contact_face": "(100)", "contact_strains_percent": [3.0, -2.9], "area_angstrom2": 79.8, "formula": "Al63Ga36Sb37", "electron_barrier_eV": 0.39, "hole_barrier_eV": 0.15, "interface_energy_J_per_m2": 0.92, "k_mesh": [4, 2, 1], "largest_force_eV_per_angstrom": 0.083, "relaxation_settled": true, "thickest_mixed_layer_angstrom": 0.0, "contact_atoms": 63, "contact_atoms_over_3.6_angstrom_from_the_semiconductors": 46, "structure_from_the_learned_potential": {"lattice_angstrom": [[0.0, 6.132, 0.0], [-13.008, 0.0, 0.0], [-2.651, -1.505, 40.262]], "species": ["Al", "Al", "Al", "Al", "Al", "Al", "Al", "Al", "Al", "Al", "Al", "Al", "Al", "Al", "Al", "Al", "Al", "Ga", "Sb", "Ga", "Sb", "Ga", "Sb", "Sb", "Ga", "Ga", "Sb", "Sb", "Ga", "Ga", "Sb", "Sb", "Ga", "Ga", "Sb", "Sb", "Sb", "Sb", "Ga", "Ga", "Ga", "Sb", "Sb", "Sb", "Ga", "Ga", "Ga", "Sb", "Sb", "Sb", "Ga", "Ga", "Ga", "Sb", "Sb", "Sb", "Ga", "Ga", "Ga", "Sb", "Sb", "Sb", "Ga", "Ga", "Ga", "Sb", "Sb", "Sb", "Ga", "Ga", "Ga", "Ga", "Sb", "Ga", "Sb", "Ga", "Sb", "Sb", "Ga", "Ga", "Ga", "Sb", "Sb", "Sb", "Ga", "Ga", "Sb", "Ga", "Sb", "Sb", "Al", "Al", "Al", "Al", "Al", "Al", "Al", "Al", "Al", "Al", "Al", "Al", "Al", "Al", "Al", "Al", "Al", "Al", "Al", "Al", "Al", "Al", "Al", "Al", "Al", "Al", "Al", "Al", "Al", "Al", "Al", "Al", "Al", "Al", "Al", "Al", "Al", "Al", "Al", "Al", "Al", "Al", "Al", "Al", "Al", "Al"], "cartesian_positions_angstrom": [[-9.777, 3.936, -16.342], [-0.648, 5.206, -16.141], [-4.588, 0.25, -16.117], [-5.864, 2.625, -16.103], [-3.326, 3.821, -16.105], [-1.968, 1.467, -16.088], [-7.169, 5.174, -16.037], [-8.481, 1.413, -15.989], [-12.425, 2.698, -15.969], [-11.098, 0.3, -15.964], [-2.632, 5.714, -14.235], [-5.179, 4.568, -14.22], [-10.314, 2.497, -14.156], [-1.48, 3.286, -14.119], [-9.231, 5.274, -14.139], [-12.04, 4.679, -14.047], [-7.538, 3.114, -14.053], [-4.448, 6.049, -12.149], [-2.1, 1.511, -12.089], [-12.937, 6.007, -12.042], [-6.555, 1.601, -11.99], [-8.683, 6.146, -11.838], [-10.851, 1.544, -11.737], [-4.318, 4.616, -9.855], [-2.163, 3.034, -9.816], [-6.474, 3.054, -9.771], [-0.027, 4.618, -9.76], [-8.635, 4.59, -9.71], [-10.847, 3.15, -9.667], [-4.325, 6.104, -7.624], [-2.184, 1.54, -7.61], [-6.474, 1.533, -7.594], [-0.019, 6.146, -7.584], [-8.652, 6.152, -7.574], [-10.841, 1.528, -7.572], [0.0, 4.599, -5.42], [-8.672, 4.599, -5.42], [-4.336, 4.599, -5.42], [-10.84, 3.066, -5.42], [-6.504, 3.066, -5.42], [-2.168, 3.066, -5.42], [-10.84, 1.533, -3.252], [-6.504, 1.533, -3.252], [-2.168, 1.533, -3.252], [-8.672, 0.0, -3.252], [-4.336, 0.0, -3.252], [0.0, 0.0, -3.252], [-8.672, 4.599, -1.084], [-4.336, 4.599, -1.084], [0.0, 4.599, -1.084], [-6.504, 3.066, -1.084], [-2.168, 3.066, -1.084], [-10.84, 3.066, -1.084], [-6.504, 1.533, 1.084], [-2.168, 1.533, 1.084], [-10.84, 1.533, 1.084], [-4.336, 0.0, 1.084], [0.0, 0.0, 1.084], [-8.672, 0.0, 1.084], [-4.336, 4.599, 3.252], [0.0, 4.599, 3.252], [-8.672, 4.599, 3.252], [-2.168, 3.066, 3.252], [-10.84, 3.066, 3.252], [-6.504, 3.066, 3.252], [-2.168, 1.533, 5.42], [-10.84, 1.533, 5.42], [-6.504, 1.533, 5.42], [0.0, 0.0, 5.42], [-8.672, 0.0, 5.42], [-4.336, 0.0, 5.42], [-6.519, 3.078, 7.575], [-0.01, 4.581, 7.586], [-2.183, 3.065, 7.589], [-4.349, 4.604, 7.601], [-10.848, 3.058, 7.598], [-8.686, 4.612, 7.604], [-2.157, 1.484, 9.736], [-4.357, 0.016, 9.768], [-8.681, 0.058, 9.756], [-13.006, 6.069, 9.776], [-6.505, 1.586, 9.762], [-10.884, 1.531, 9.782], [-8.752, 4.583, 11.878], [-2.368, 2.983, 11.894], [-6.534, 3.134, 11.953], [-4.372, 4.723, 12.014], [-10.877, 2.973, 12.021], [-0.042, 4.597, 12.032], [-6.406, 1.238, 13.852], [-3.673, 1.804, 14.083], [-0.133, 0.351, 14.115], [-2.808, 5.381, 14.23], [-10.634, 1.731, 14.218], [-1.182, 2.917, 14.244], [-9.078, 5.586, 14.319], [-9.874, 3.635, 16.065], [-11.23, 5.996, 16.084], [-8.5, 1.313, 16.099], [-4.635, 6.038, 16.152], [-3.325, 3.587, 16.152], [-0.723, 4.818, 16.164], [-2.008, 1.134, 16.183], [-12.409, 2.398, 16.184], [-7.24, 4.915, 16.171], [-5.891, 2.533, 16.182], [-6.584, 0.602, 18.118], [-5.245, 4.28, 18.203], [-3.999, 1.774, 18.155], [-9.198, 5.487, 18.103], [-7.885, 3.063, 18.114], [-0.057, 0.564, 18.165], [-11.779, 4.228, 18.149], [-10.471, 1.782, 18.131], [-2.664, 5.472, 18.152], [-1.404, 3.007, 18.17], [-7.244, 4.864, 20.141], [-5.933, 2.423, 20.16], [-4.632, 6.104, 20.182], [-9.826, 3.628, 20.143], [-8.516, 1.18, 20.106], [-0.728, 4.846, 20.156], [-12.427, 2.402, 20.172], [-11.126, 6.107, 20.151], [-3.329, 3.651, 20.165], [-2.033, 1.182, 20.169], [-7.903, 3.004, 22.161], [-6.553, 0.564, 22.139], [-5.324, 4.228, 22.182], [-10.445, 1.792, 22.179], [-9.187, 5.474, 22.144], [-1.384, 3.036, 22.171], [-0.103, 0.524, 22.156], [-11.76, 4.303, 22.125], [-3.952, 1.822, 22.171], [-2.678, 5.497, 22.191]]}, "structure_relaxed_in_r2scan": {"lattice_angstrom": [[0.0, 6.132, 0.0], [-13.008, 0.0, 0.0], [-2.625, -1.432, 40.396]], "species": ["Al", "Al", "Al", "Al", "Al", "Al", "Al", "Al", "Al", "Al", "Al", "Al", "Al", "Al", "Al", "Al", "Al", "Ga", "Sb", "Ga", "Sb", "Ga", "Sb", "Sb", "Ga", "Ga", "Sb", "Sb", "Ga", "Ga", "Sb", "Sb", "Ga", "Ga", "Sb", "Sb", "Sb", "Sb", "Ga", "Ga", "Ga", "Sb", "Sb", "Sb", "Ga", "Ga", "Ga", "Sb", "Sb", "Sb", "Ga", "Ga", "Ga", "Sb", "Sb", "Sb", "Ga", "Ga", "Ga", "Sb", "Sb", "Sb", "Ga", "Ga", "Ga", "Sb", "Sb", "Sb", "Ga", "Ga", "Ga", "Ga", "Sb", "Ga", "Sb", "Ga", "Sb", "Sb", "Ga", "Ga", "Ga", "Sb", "Sb", "Sb", "Ga", "Ga", "Sb", "Ga", "Sb", "Sb", "Al", "Al", "Al", "Al", "Al", "Al", "Al", "Al", "Al", "Al", "Al", "Al", "Al", "Al", "Al", "Al", "Al", "Al", "Al", "Al", "Al", "Al", "Al", "Al", "Al", "Al", "Al", "Al", "Al", "Al", "Al", "Al", "Al", "Al", "Al", "Al", "Al", "Al", "Al", "Al", "Al", "Al", "Al", "Al", "Al", "Al"], "cartesian_positions_angstrom": [[-9.777, 3.906, -16.349], [-0.664, 5.161, -16.146], [-4.587, 0.22, -16.132], [-5.908, 2.601, -16.14], [-3.37, 3.789, -16.1], [-1.963, 1.444, -16.08], [-7.176, 5.157, -16.038], [-8.494, 1.427, -16.018], [-12.423, 2.678, -15.945], [-11.098, 0.27, -15.999], [-2.646, 5.712, -14.232], [-5.166, 4.582, -14.197], [-10.316, 2.491, -14.132], [-1.517, 3.273, -14.117], [-9.243, 5.296, -14.143], [-12.023, 4.686, -14.055], [-7.515, 3.152, -14.046], [-4.422, 6.056, -12.139], [-2.076, 1.542, -12.048], [-12.923, 6.001, -12.041], [-6.561, 1.604, -11.993], [-8.68, 6.122, -11.835], [-10.844, 1.539, -11.709], [-4.316, 4.631, -9.844], [-2.16, 3.05, -9.78], [-6.472, 3.058, -9.77], [-0.026, 4.633, -9.756], [-8.632, 4.591, -9.705], [-10.848, 3.16, -9.648], [-4.326, 6.11, -7.614], [-2.184, 1.542, -7.593], [-6.474, 1.537, -7.594], [-0.02, 6.151, -7.58], [-8.65, 6.155, -7.574], [-10.841, 1.528, -7.568], [0.0, 4.599, -5.42], [-8.672, 4.599, -5.42], [-4.336, 4.599, -5.42], [-10.84, 3.066, -5.42], [-6.504, 3.066, -5.42], [-2.168, 3.066, -5.42], [-10.84, 1.533, -3.252], [-6.504, 1.533, -3.252], [-2.168, 1.533, -3.252], [-8.672, 0.0, -3.252], [-4.336, 0.0, -3.252], [0.0, 0.0, -3.252], [-8.672, 4.599, -1.084], [-4.336, 4.599, -1.084], [0.0, 4.599, -1.084], [-6.504, 3.066, -1.084], [-2.168, 3.066, -1.084], [-10.84, 3.066, -1.084], [-6.504, 1.533, 1.084], [-2.168, 1.533, 1.084], [-10.84, 1.533, 1.084], [-4.336, 0.0, 1.084], [0.0, 0.0, 1.084], [-8.672, 0.0, 1.084], [-4.336, 4.599, 3.252], [0.0, 4.599, 3.252], [-8.672, 4.599, 3.252], [-2.168, 3.066, 3.252], [-10.84, 3.066, 3.252], [-6.504, 3.066, 3.252], [-2.168, 1.533, 5.42], [-10.84, 1.533, 5.42], [-6.504, 1.533, 5.42], [0.0, 0.0, 5.42], [-8.672, 0.0, 5.42], [-4.336, 0.0, 5.42], [-6.517, 3.078, 7.574], [-0.009, 4.576, 7.572], [-2.179, 3.062, 7.586], [-4.346, 4.598, 7.587], [-10.845, 3.064, 7.583], [-8.68, 4.61, 7.596], [-2.15, 1.488, 9.729], [-4.351, 0.021, 9.733], [-8.678, 0.059, 9.736], [-13.005, 6.072, 9.745], [-6.498, 1.582, 9.752], [-10.88, 1.524, 9.742], [-8.751, 4.569, 11.844], [-2.359, 2.968, 11.898], [-6.515, 3.128, 11.94], [-4.361, 4.732, 11.968], [-10.856, 2.936, 11.977], [-0.004, 4.599, 12.001], [-6.442, 1.174, 13.797], [-3.706, 1.824, 14.055], [-0.143, 0.329, 14.096], [-2.815, 5.406, 14.173], [-10.65, 1.724, 14.175], [-1.218, 2.96, 14.235], [-9.131, 5.554, 14.274], [-9.872, 3.613, 16.043], [-11.211, 6.001, 16.067], [-8.498, 1.311, 16.017], [-4.655, 6.022, 16.113], [-3.343, 3.592, 16.115], [-0.724, 4.836, 16.179], [-2.006, 1.158, 16.185], [-12.41, 2.396, 16.153], [-7.26, 4.892, 16.136], [-5.881, 2.526, 16.118], [-6.584, 0.597, 18.087], [-5.243, 4.283, 18.225], [-3.989, 1.782, 18.142], [-9.203, 5.494, 18.102], [-7.893, 3.065, 18.092], [-0.057, 0.571, 18.175], [-11.799, 4.223, 18.161], [-10.466, 1.794, 18.128], [-2.656, 5.47, 18.134], [-1.404, 2.997, 18.203], [-7.238, 4.876, 20.167], [-5.926, 2.434, 20.196], [-4.617, 6.101, 20.214], [-9.825, 3.643, 20.155], [-8.512, 1.197, 20.132], [-0.715, 4.864, 20.215], [-12.435, 2.403, 20.208], [-11.113, 6.105, 20.194], [-3.317, 3.654, 20.183], [-2.021, 1.187, 20.235], [-7.914, 3.049, 22.231], [-6.536, 0.597, 22.211], [-5.317, 4.244, 22.26], [-10.471, 1.816, 22.232], [-9.179, 5.511, 22.207], [-1.374, 3.05, 22.288], [-0.102, 0.554, 22.239], [-11.768, 4.318, 22.216], [-3.936, 1.841, 22.255], [-2.68, 5.504, 22.269]]}}, {"contact_face": "(110)", "contact_strains_percent": [2.4, 2.4], "area_angstrom2": 106.4, "formula": "Al80Ga52Sb53", "electron_barrier_eV": 0.44, "hole_barrier_eV": 0.09, "interface_energy_J_per_m2": 0.9, "k_mesh": [4, 2, 1], "largest_force_eV_per_angstrom": 0.047, "relaxation_settled": true, "thickest_mixed_layer_angstrom": 0.5, "contact_atoms": 80, "contact_atoms_over_3.6_angstrom_from_the_semiconductors": 55, "structure_from_the_learned_potential": {"lattice_angstrom": [[8.672, 0.0, 0.0], [0.0, 12.264, 0.0], [-0.288, 4.351, 41.795]], "species": ["Al", "Al", "Al", "Al", "Al", "Al", "Al", "Al", "Al", "Al", "Al", "Al", "Al", "Al", "Al", "Al", "Al", "Al", "Al", "Al", "Al", "Al", "Al", "Al", "Al", "Sb", "Al", "Ga", "Ga", "Sb", "Sb", "Ga", "Sb", "Sb", "Ga", "Ga", "Sb", "Sb", "Ga", "Ga", "Ga", "Ga", "Sb", "Sb", "Sb", "Sb", "Ga", "Ga", "Sb", "Ga", "Ga", "Sb", "Sb", "Sb", "Sb", "Sb", "Ga", "Ga", "Ga", "Ga", "Sb", "Sb", "Sb", "Sb", "Ga", "Ga", "Ga", "Ga", "Sb", "Sb", "Sb", "Sb", "Ga", "Ga", "Ga", "Ga", "Sb", "Sb", "Sb", "Sb", "Ga", "Ga", "Ga", "Ga", "Sb", "Sb", "Sb", "Sb", "Ga", "Ga", "Ga", "Ga", "Sb", "Sb", "Sb", "Sb", "Ga", "Ga", "Ga", "Ga", "Ga", "Sb", "Ga", "Sb", "Ga", "Ga", "Sb", "Sb", "Ga", "Sb", "Ga", "Sb", "Sb", "Sb", "Ga", "Ga", "Ga", "Sb", "Ga", "Ga", "Sb", "Ga", "Sb", "Sb", "Sb", "Ga", "Sb", "Sb", "Al", "Ga", "Sb", "Ga", "Al", "Al", "Al", "Al", "Al", "Al", "Al", "Al", "Al", "Al", "Al", "Al", "Al", "Al", "Al", "Al", "Al", "Al", "Al", "Al", "Al", "Al", "Al", "Al", "Al", "Al", "Al", "Al", "Al", "Al", "Al", "Al", "Al", "Al", "Al", "Al", "Al", "Al", "Al", "Al", "Al", "Al", "Al", "Al", "Al", "Al", "Al", "Al", "Al", "Al", "Al", "Al", "Al"], "cartesian_positions_angstrom": [[1.606, 7.998, -17.46], [2.505, 5.222, -17.455], [6.355, 6.585, -17.452], [5.434, 9.312, -17.371], [4.41, 12.0, -17.359], [3.536, 2.48, -17.409], [0.602, 10.689, -17.332], [7.377, 3.844, -17.351], [8.305, 1.116, -17.239], [4.955, 4.521, -16.157], [0.084, 6.137, -16.118], [5.844, 1.656, -16.041], [1.131, 3.118, -16.056], [3.954, 7.355, -15.965], [2.057, 0.432, -15.907], [6.85, 11.303, -15.892], [3.007, 10.015, -15.883], [7.856, 8.687, -15.857], [2.376, 5.308, -14.806], [6.318, 6.538, -14.729], [1.61, 8.122, -14.604], [5.485, 9.212, -14.531], [0.558, 10.77, -14.529], [4.492, 11.842, -14.535], [3.353, 2.469, -14.504], [8.438, 4.619, -13.856], [6.273, 2.928, -13.855], [4.527, 4.71, -13.595], [0.233, 12.09, -12.261], [2.252, 1.629, -12.081], [6.346, 7.878, -12.049], [4.363, 12.269, -12.011], [2.063, 7.699, -11.933], [6.672, 1.326, -11.821], [4.262, 6.243, -11.715], [8.514, 6.271, -11.724], [0.039, 10.801, -9.854], [4.312, 10.75, -9.814], [2.175, 3.074, -9.837], [6.521, 9.298, -9.777], [2.141, 9.231, -9.754], [6.55, 2.992, -9.736], [4.375, 4.561, -9.691], [8.652, 4.597, -9.686], [6.516, 7.699, -7.622], [2.158, 1.556, -7.623], [0.009, 12.26, -7.614], [4.309, 12.258, -7.611], [2.182, 7.666, -7.598], [4.359, 6.14, -7.569], [8.675, 6.155, -7.556], [6.496, 1.501, -7.556], [0.0, 10.731, -5.42], [0.0, 4.599, -5.42], [4.336, 10.731, -5.42], [4.336, 4.599, -5.42], [2.168, 3.066, -5.42], [2.168, 9.198, -5.42], [6.504, 3.066, -5.42], [6.504, 9.198, -5.42], [2.168, 1.533, -3.252], [2.168, 7.665, -3.252], [6.504, 1.533, -3.252], [6.504, 7.665, -3.252], [4.336, 6.132, -3.252], [4.336, 0.0, -3.252], [0.0, 6.132, -3.252], [0.0, 0.0, -3.252], [4.336, 4.599, -1.084], [4.336, 10.731, -1.084], [0.0, 4.599, -1.084], [0.0, 10.731, -1.084], [6.504, 9.198, -1.084], [6.504, 3.066, -1.084], [2.168, 9.198, -1.084], [2.168, 3.066, -1.084], [6.504, 7.665, 1.084], [6.504, 1.533, 1.084], [2.168, 7.665, 1.084], [2.168, 1.533, 1.084], [0.0, 0.0, 1.084], [0.0, 6.132, 1.084], [4.336, 0.0, 1.084], [4.336, 6.132, 1.084], [0.0, 10.731, 3.252], [0.0, 4.599, 3.252], [4.336, 10.731, 3.252], [4.336, 4.599, 3.252], [2.168, 3.066, 3.252], [2.168, 9.198, 3.252], [6.504, 3.066, 3.252], [6.504, 9.198, 3.252], [2.168, 1.533, 5.42], [2.168, 7.665, 5.42], [6.504, 1.533, 5.42], [6.504, 7.665, 5.42], [4.336, 6.132, 5.42], [4.336, 0.0, 5.42], [0.0, 6.132, 5.42], [0.0, 0.0, 5.42], [6.508, 9.211, 7.567], [8.66, 4.59, 7.579], [2.171, 9.216, 7.58], [4.326, 4.584, 7.588], [2.155, 3.055, 7.599], [6.494, 3.047, 7.602], [4.341, 10.743, 7.608], [8.671, 10.748, 7.615], [0.022, 6.163, 9.712], [6.491, 7.666, 9.708], [4.337, 6.129, 9.744], [2.181, 7.682, 9.74], [2.151, 1.502, 9.776], [6.481, 1.53, 9.796], [4.312, 12.251, 9.812], [8.639, 12.249, 9.832], [6.397, 9.276, 11.81], [0.118, 4.572, 11.828], [6.562, 3.146, 11.904], [2.278, 3.024, 11.933], [4.37, 4.64, 11.95], [2.149, 9.159, 11.946], [8.62, 10.684, 12.0], [4.241, 10.798, 12.05], [6.451, 7.566, 13.806], [8.637, 6.088, 13.959], [7.0, 1.909, 14.204], [2.125, 7.661, 14.164], [4.299, 6.041, 14.277], [8.055, 11.688, 14.446], [2.593, 2.017, 14.463], [3.827, 11.572, 14.691], [0.252, 2.755, 16.011], [5.048, 1.5, 16.022], [1.358, 12.216, 16.023], [2.333, 9.633, 16.052], [6.116, 10.99, 16.056], [4.066, 4.148, 16.119], [7.026, 8.336, 16.26], [8.04, 5.367, 16.281], [8.572, 10.253, 17.376], [5.593, 6.23, 17.427], [6.48, 3.455, 17.458], [7.556, 0.73, 17.431], [4.634, 8.952, 17.419], [0.773, 7.48, 17.45], [1.758, 4.78, 17.476], [3.719, 11.696, 17.497], [2.694, 2.088, 17.563], [3.196, 6.855, 18.74], [0.302, 2.772, 18.85], [2.242, 9.571, 18.815], [1.262, 0.036, 18.824], [5.139, 1.41, 18.867], [6.108, 10.938, 18.82], [4.172, 4.145, 18.884], [7.998, 5.484, 18.968], [7.076, 8.207, 18.954], [6.574, 3.45, 20.261], [2.721, 2.092, 20.293], [7.541, 0.728, 20.226], [5.606, 6.176, 20.235], [1.762, 4.802, 20.249], [4.64, 8.911, 20.185], [0.803, 7.524, 20.233], [3.682, 11.639, 20.23], [8.511, 10.264, 20.19], [4.171, 4.137, 21.664], [0.31, 2.768, 21.657], [5.142, 1.411, 21.658], [3.206, 6.837, 21.583], [8.027, 5.472, 21.727], [2.246, 9.585, 21.591], [7.072, 8.207, 21.671], [1.269, 0.048, 21.6], [6.095, 10.951, 21.587], [1.754, 4.809, 23.085], [6.58, 3.447, 23.093], [2.727, 2.101, 23.067], [0.824, 7.529, 22.992], [5.626, 6.166, 23.012], [8.492, 10.266, 22.968], [4.639, 8.898, 22.934], [7.544, 0.725, 23.079], [3.677, 11.635, 23.013]]}, "structure_relaxed_in_r2scan": {"lattice_angstrom": [[8.672, 0.0, 0.0], [0.0, 12.264, 0.0], [-0.279, 4.396, 41.773]], "species": ["Al", "Al", "Al", "Al", "Al", "Al", "Al", "Al", "Al", "Al", "Al", "Al", "Al", "Al", "Al", "Al", "Al", "Al", "Al", "Al", "Al", "Al", "Al", "Al", "Al", "Sb", "Al", "Ga", "Ga", "Sb", "Sb", "Ga", "Sb", "Sb", "Ga", "Ga", "Sb", "Sb", "Ga", "Ga", "Ga", "Ga", "Sb", "Sb", "Sb", "Sb", "Ga", "Ga", "Sb", "Ga", "Ga", "Sb", "Sb", "Sb", "Sb", "Sb", "Ga", "Ga", "Ga", "Ga", "Sb", "Sb", "Sb", "Sb", "Ga", "Ga", "Ga", "Ga", "Sb", "Sb", "Sb", "Sb", "Ga", "Ga", "Ga", "Ga", "Sb", "Sb", "Sb", "Sb", "Ga", "Ga", "Ga", "Ga", "Sb", "Sb", "Sb", "Sb", "Ga", "Ga", "Ga", "Ga", "Sb", "Sb", "Sb", "Sb", "Ga", "Ga", "Ga", "Ga", "Ga", "Sb", "Ga", "Sb", "Ga", "Ga", "Sb", "Sb", "Ga", "Sb", "Ga", "Sb", "Sb", "Sb", "Ga", "Ga", "Ga", "Sb", "Ga", "Ga", "Sb", "Ga", "Sb", "Sb", "Sb", "Ga", "Sb", "Sb", "Al", "Ga", "Sb", "Ga", "Al", "Al", "Al", "Al", "Al", "Al", "Al", "Al", "Al", "Al", "Al", "Al", "Al", "Al", "Al", "Al", "Al", "Al", "Al", "Al", "Al", "Al", "Al", "Al", "Al", "Al", "Al", "Al", "Al", "Al", "Al", "Al", "Al", "Al", "Al", "Al", "Al", "Al", "Al", "Al", "Al", "Al", "Al", "Al", "Al", "Al", "Al", "Al", "Al", "Al", "Al", "Al", "Al"], "cartesian_positions_angstrom": [[1.6, 7.951, -17.447], [2.505, 5.212, -17.45], [6.373, 6.526, -17.439], [5.411, 9.244, -17.404], [4.395, 11.965, -17.373], [3.514, 2.46, -17.396], [0.589, 10.676, -17.322], [7.358, 3.799, -17.333], [8.276, 1.1, -17.221], [4.928, 4.488, -16.146], [0.094, 6.03, -16.111], [5.806, 1.658, -16.024], [1.106, 3.116, -16.076], [3.976, 7.273, -15.976], [2.04, 0.427, -15.921], [6.827, 11.281, -15.927], [3.04, 9.951, -15.938], [7.858, 8.63, -15.902], [2.389, 5.249, -14.804], [6.365, 6.48, -14.749], [1.609, 8.076, -14.616], [5.504, 9.156, -14.528], [0.589, 10.718, -14.529], [4.445, 11.839, -14.55], [3.4, 2.47, -14.52], [8.488, 4.607, -13.748], [6.318, 2.961, -13.87], [4.557, 4.723, -13.571], [0.228, 12.082, -12.282], [2.239, 1.652, -12.097], [6.331, 7.938, -12.004], [4.363, 12.279, -12.019], [2.058, 7.738, -11.936], [6.674, 1.336, -11.837], [4.262, 6.273, -11.712], [8.496, 6.326, -11.69], [0.037, 10.824, -9.854], [4.303, 10.779, -9.808], [2.169, 3.091, -9.836], [6.515, 9.336, -9.735], [2.139, 9.258, -9.737], [6.544, 3.004, -9.749], [4.37, 4.574, -9.7], [8.644, 4.615, -9.683], [6.512, 7.705, -7.615], [2.152, 1.568, -7.623], [0.007, 12.27, -7.611], [4.304, 12.275, -7.603], [2.182, 7.669, -7.602], [4.357, 6.142, -7.568], [8.672, 6.163, -7.548], [6.495, 1.513, -7.564], [0.0, 10.731, -5.42], [0.0, 4.599, -5.42], [4.336, 10.731, -5.42], [4.336, 4.599, -5.42], [2.168, 3.066, -5.42], [2.168, 9.198, -5.42], [6.504, 3.066, -5.42], [6.504, 9.198, -5.42], [2.168, 1.533, -3.252], [2.168, 7.665, -3.252], [6.504, 1.533, -3.252], [6.504, 7.665, -3.252], [4.336, 6.132, -3.252], [4.336, 0.0, -3.252], [0.0, 6.132, -3.252], [0.0, 0.0, -3.252], [4.336, 4.599, -1.084], [4.336, 10.731, -1.084], [0.0, 4.599, -1.084], [0.0, 10.731, -1.084], [6.504, 9.198, -1.084], [6.504, 3.066, -1.084], [2.168, 9.198, -1.084], [2.168, 3.066, -1.084], [6.504, 7.665, 1.084], [6.504, 1.533, 1.084], [2.168, 7.665, 1.084], [2.168, 1.533, 1.084], [0.0, 0.0, 1.084], [0.0, 6.132, 1.084], [4.336, 0.0, 1.084], [4.336, 6.132, 1.084], [0.0, 10.731, 3.252], [0.0, 4.599, 3.252], [4.336, 10.731, 3.252], [4.336, 4.599, 3.252], [2.168, 3.066, 3.252], [2.168, 9.198, 3.252], [6.504, 3.066, 3.252], [6.504, 9.198, 3.252], [2.168, 1.533, 5.42], [2.168, 7.665, 5.42], [6.504, 1.533, 5.42], [6.504, 7.665, 5.42], [4.336, 6.132, 5.42], [4.336, 0.0, 5.42], [0.0, 6.132, 5.42], [0.0, 0.0, 5.42], [6.507, 9.211, 7.567], [8.658, 4.598, 7.58], [2.169, 9.225, 7.574], [4.326, 4.584, 7.585], [2.15, 3.063, 7.597], [6.495, 3.051, 7.598], [4.342, 10.744, 7.61], [8.668, 10.75, 7.615], [0.018, 6.171, 9.715], [6.484, 7.673, 9.716], [4.328, 6.141, 9.729], [2.177, 7.691, 9.73], [2.145, 1.503, 9.763], [6.484, 1.528, 9.782], [4.31, 12.266, 9.807], [8.642, 12.246, 9.833], [6.39, 9.289, 11.813], [0.1, 4.586, 11.835], [6.542, 3.161, 11.866], [2.256, 3.037, 11.908], [4.35, 4.646, 11.925], [2.147, 9.18, 11.921], [8.619, 10.695, 12.009], [4.235, 10.819, 12.054], [6.442, 7.57, 13.804], [8.654, 6.111, 13.963], [6.988, 1.919, 14.172], [2.155, 7.674, 14.122], [4.298, 6.013, 14.251], [8.023, 11.709, 14.446], [2.552, 1.998, 14.45], [3.821, 11.597, 14.704], [0.228, 2.766, 15.999], [5.081, 1.505, 16.042], [1.333, 12.179, 16.052], [2.302, 9.586, 16.076], [6.108, 10.935, 16.103], [4.122, 4.154, 16.136], [7.031, 8.296, 16.268], [8.055, 5.386, 16.286], [8.571, 10.217, 17.423], [5.63, 6.206, 17.5], [6.507, 3.467, 17.468], [7.56, 0.731, 17.465], [4.645, 8.917, 17.456], [0.763, 7.47, 17.496], [1.765, 4.776, 17.472], [3.72, 11.66, 17.492], [2.692, 2.061, 17.541], [3.189, 6.848, 18.759], [0.322, 2.75, 18.833], [2.236, 9.573, 18.823], [1.273, 0.015, 18.832], [5.14, 1.405, 18.852], [6.104, 10.95, 18.858], [4.175, 4.158, 18.881], [8.025, 5.469, 18.991], [7.078, 8.199, 18.961], [6.582, 3.457, 20.239], [2.724, 2.082, 20.267], [7.55, 0.724, 20.219], [5.627, 6.176, 20.26], [1.774, 4.781, 20.236], [4.639, 8.906, 20.198], [0.813, 7.509, 20.238], [3.671, 11.633, 20.224], [8.51, 10.237, 20.206], [4.169, 4.145, 21.648], [0.33, 2.77, 21.647], [5.129, 1.393, 21.629], [3.21, 6.833, 21.587], [8.046, 5.474, 21.711], [2.236, 9.592, 21.591], [7.071, 8.21, 21.655], [1.282, 0.043, 21.594], [6.096, 10.937, 21.598], [1.76, 4.814, 23.076], [6.587, 3.456, 23.06], [2.717, 2.099, 23.048], [0.844, 7.519, 22.983], [5.647, 6.16, 23.024], [8.478, 10.255, 22.961], [4.636, 8.906, 22.938], [7.545, 0.721, 23.056], [3.674, 11.621, 23.003]]}}, {"contact_face": "(110)", "contact_strains_percent": [2.4, 2.4], "area_angstrom2": 106.4, "formula": "Al79Ga52Sb52", "electron_barrier_eV": 0.43, "hole_barrier_eV": 0.11, "interface_energy_J_per_m2": 0.93, "k_mesh": [4, 2, 1], "largest_force_eV_per_angstrom": 0.043, "relaxation_settled": true, "thickest_mixed_layer_angstrom": 2.3, "contact_atoms": 79, "contact_atoms_over_3.6_angstrom_from_the_semiconductors": 54, "structure_from_the_learned_potential": {"lattice_angstrom": [[8.672, 0.0, 0.0], [0.0, 12.264, 0.0], [-3.686, -3.905, 41.526]], "species": ["Al", "Al", "Al", "Al", "Al", "Al", "Al", "Al", "Al", "Al", "Al", "Al", "Al", "Al", "Al", "Al", "Al", "Al", "Al", "Al", "Al", "Al", "Al", "Al", "Al", "Al", "Ga", "Ga", "Ga", "Ga", "Sb", "Sb", "Sb", "Sb", "Sb", "Sb", "Ga", "Ga", "Ga", "Sb", "Ga", "Sb", "Sb", "Ga", "Ga", "Sb", "Sb", "Sb", "Ga", "Ga", "Ga", "Ga", "Sb", "Sb", "Sb", "Sb", "Ga", "Ga", "Sb", "Sb", "Sb", "Sb", "Ga", "Ga", "Ga", "Ga", "Sb", "Sb", "Sb", "Sb", "Ga", "Ga", "Ga", "Ga", "Sb", "Sb", "Sb", "Sb", "Ga", "Ga", "Ga", "Ga", "Sb", "Sb", "Sb", "Sb", "Ga", "Ga", "Ga", "Ga", "Sb", "Sb", "Sb", "Sb", "Ga", "Ga", "Ga", "Ga", "Sb", "Sb", "Sb", "Sb", "Ga", "Ga", "Ga", "Ga", "Sb", "Ga", "Sb", "Ga", "Sb", "Sb", "Ga", "Ga", "Ga", "Ga", "Sb", "Sb", "Ga", "Ga", "Sb", "Sb", "Sb", "Sb", "Sb", "Ga", "Sb", "Al", "Ga", "Ga", "Al", "Al", "Al", "Al", "Ga", "Al", "Al", "Al", "Al", "Al", "Al", "Al", "Al", "Al", "Al", "Al", "Al", "Al", "Al", "Al", "Al", "Al", "Al", "Al", "Al", "Al", "Al", "Al", "Al", "Al", "Al", "Al", "Al", "Al", "Al", "Al", "Al", "Al", "Al", "Al", "Al", "Al", "Al", "Al", "Al", "Al", "Al", "Al", "Al", "Al", "Al", "Al", "Al"], "cartesian_positions_angstrom": [[4.348, 10.865, -19.196], [7.233, 10.882, -19.174], [1.466, 10.876, -19.165], [7.222, 2.716, -19.128], [1.474, 2.713, -19.166], [4.348, 6.809, -19.038], [7.237, 6.808, -18.977], [1.462, 6.814, -18.974], [4.343, 2.752, -18.914], [8.686, 0.618, -17.743], [2.915, 0.667, -17.709], [5.779, 0.672, -17.704], [2.867, 4.787, -17.598], [5.826, 4.785, -17.593], [8.682, 4.74, -17.615], [8.68, 8.817, -17.63], [5.767, 8.858, -17.604], [2.931, 8.854, -17.597], [7.286, 2.59, -16.458], [1.418, 2.6, -16.479], [4.347, 10.997, -16.463], [1.474, 10.906, -16.448], [7.22, 10.91, -16.453], [4.344, 6.69, -16.225], [7.233, 6.906, -16.122], [1.448, 6.903, -16.123], [2.13, 8.701, -14.274], [6.554, 8.701, -14.268], [6.548, 3.351, -14.184], [2.134, 3.346, -14.19], [8.681, 5.071, -14.174], [8.679, 10.56, -14.111], [4.34, 4.867, -14.113], [4.345, 10.297, -13.932], [2.183, 1.598, -12.106], [6.5, 1.599, -12.103], [4.341, 12.255, -12.043], [8.677, 0.053, -12.042], [4.342, 6.161, -11.806], [2.163, 7.653, -11.795], [8.68, 6.17, -11.776], [6.524, 7.65, -11.792], [8.676, 10.807, -9.806], [2.182, 3.001, -9.807], [6.499, 3.002, -9.806], [4.34, 10.816, -9.772], [8.677, 4.516, -9.738], [4.34, 4.543, -9.73], [2.178, 9.277, -9.729], [6.503, 9.277, -9.728], [8.676, 6.117, -7.602], [4.339, 6.13, -7.592], [6.51, 7.677, -7.597], [2.168, 7.678, -7.598], [6.508, 1.528, -7.594], [2.168, 1.529, -7.594], [8.674, 12.269, -7.591], [4.338, 12.282, -7.571], [0.0, 10.731, -5.42], [0.0, 4.599, -5.42], [4.336, 10.731, -5.42], [4.336, 4.599, -5.42], [2.168, 3.066, -5.42], [2.168, 9.198, -5.42], [6.504, 3.066, -5.42], [6.504, 9.198, -5.42], [2.168, 1.533, -3.252], [2.168, 7.665, -3.252], [6.504, 1.533, -3.252], [6.504, 7.665, -3.252], [4.336, 6.132, -3.252], [4.336, 0.0, -3.252], [0.0, 6.132, -3.252], [0.0, 0.0, -3.252], [4.336, 4.599, -1.084], [4.336, 10.731, -1.084], [0.0, 4.599, -1.084], [0.0, 10.731, -1.084], [6.504, 9.198, -1.084], [6.504, 3.066, -1.084], [2.168, 9.198, -1.084], [2.168, 3.066, -1.084], [6.504, 7.665, 1.084], [6.504, 1.533, 1.084], [2.168, 7.665, 1.084], [2.168, 1.533, 1.084], [0.0, 0.0, 1.084], [0.0, 6.132, 1.084], [4.336, 0.0, 1.084], [4.336, 6.132, 1.084], [0.0, 10.731, 3.252], [0.0, 4.599, 3.252], [4.336, 10.731, 3.252], [4.336, 4.599, 3.252], [2.168, 3.066, 3.252], [2.168, 9.198, 3.252], [6.504, 3.066, 3.252], [6.504, 9.198, 3.252], [2.168, 1.533, 5.42], [2.168, 7.665, 5.42], [6.504, 1.533, 5.42], [6.504, 7.665, 5.42], [4.336, 6.132, 5.42], [4.336, 0.0, 5.42], [0.0, 6.132, 5.42], [0.0, 0.0, 5.42], [8.662, 4.521, 7.548], [2.159, 9.284, 7.546], [4.338, 4.524, 7.548], [6.503, 9.258, 7.559], [4.339, 10.797, 7.625], [8.66, 10.806, 7.626], [6.499, 2.984, 7.639], [2.166, 2.998, 7.644], [4.319, 6.194, 9.566], [0.001, 6.177, 9.578], [2.156, 7.659, 9.609], [6.498, 7.667, 9.657], [4.328, 12.237, 9.904], [8.662, 12.241, 9.911], [2.162, 1.542, 9.927], [6.492, 1.579, 9.936], [4.272, 5.017, 11.907], [0.002, 10.392, 11.902], [4.293, 10.402, 11.904], [6.47, 3.44, 11.912], [0.041, 4.962, 11.923], [2.191, 3.284, 11.997], [6.481, 8.824, 12.074], [2.151, 8.68, 12.077], [3.52, 6.938, 13.931], [0.696, 6.912, 13.936], [6.457, 7.132, 14.058], [0.655, 2.89, 14.264], [3.528, 2.827, 14.288], [6.444, 2.755, 14.306], [3.514, 11.154, 14.317], [0.715, 11.141, 14.336], [5.016, 4.95, 15.41], [7.856, 4.957, 15.422], [2.11, 4.993, 15.446], [4.985, 9.005, 15.455], [2.117, 9.047, 15.489], [7.922, 9.005, 15.468], [7.896, 0.829, 15.553], [2.098, 0.862, 15.585], [5.02, 0.806, 15.563], [6.459, 11.033, 16.799], [3.56, 6.982, 16.816], [0.664, 6.976, 16.812], [6.446, 6.976, 16.861], [3.561, 2.887, 16.987], [0.66, 2.898, 16.975], [6.444, 2.916, 17.006], [0.658, 11.064, 17.044], [3.572, 11.062, 17.005], [5.011, 0.851, 18.318], [5.008, 9.006, 18.244], [4.995, 4.949, 18.245], [2.109, 0.862, 18.343], [2.112, 9.008, 18.273], [2.119, 4.943, 18.26], [7.888, 0.856, 18.318], [7.896, 9.003, 18.256], [7.893, 4.945, 18.253], [3.557, 11.076, 19.696], [3.554, 6.983, 19.615], [3.562, 2.886, 19.748], [0.662, 11.086, 19.785], [0.67, 6.969, 19.596], [0.661, 2.897, 19.719], [6.456, 11.067, 19.6], [6.451, 6.974, 19.634], [6.444, 2.895, 19.757], [2.1, 9.037, 21.055], [2.115, 4.918, 21.086], [2.106, 0.869, 21.138], [7.898, 9.036, 21.047], [7.889, 4.921, 21.081], [7.888, 0.867, 21.13], [5.005, 9.031, 21.037], [4.998, 4.92, 21.082], [5.005, 0.861, 21.123]]}, "structure_relaxed_in_r2scan": {"lattice_angstrom": [[8.672, 0.0, 0.0], [0.0, 12.264, 0.0], [-3.685, -3.946, 41.482]], "species": ["Al", "Al", "Al", "Al", "Al", "Al", "Al", "Al", "Al", "Al", "Al", "Al", "Al", "Al", "Al", "Al", "Al", "Al", "Al", "Al", "Al", "Al", "Al", "Al", "Al", "Al", "Ga", "Ga", "Ga", "Ga", "Sb", "Sb", "Sb", "Sb", "Sb", "Sb", "Ga", "Ga", "Ga", "Sb", "Ga", "Sb", "Sb", "Ga", "Ga", "Sb", "Sb", "Sb", "Ga", "Ga", "Ga", "Ga", "Sb", "Sb", "Sb", "Sb", "Ga", "Ga", "Sb", "Sb", "Sb", "Sb", "Ga", "Ga", "Ga", "Ga", "Sb", "Sb", "Sb", "Sb", "Ga", "Ga", "Ga", "Ga", "Sb", "Sb", "Sb", "Sb", "Ga", "Ga", "Ga", "Ga", "Sb", "Sb", "Sb", "Sb", "Ga", "Ga", "Ga", "Ga", "Sb", "Sb", "Sb", "Sb", "Ga", "Ga", "Ga", "Ga", "Sb", "Sb", "Sb", "Sb", "Ga", "Ga", "Ga", "Ga", "Sb", "Ga", "Sb", "Ga", "Sb", "Sb", "Ga", "Ga", "Ga", "Ga", "Sb", "Sb", "Ga", "Ga", "Sb", "Sb", "Sb", "Sb", "Sb", "Ga", "Sb", "Al", "Ga", "Ga", "Al", "Al", "Al", "Al", "Ga", "Al", "Al", "Al", "Al", "Al", "Al", "Al", "Al", "Al", "Al", "Al", "Al", "Al", "Al", "Al", "Al", "Al", "Al", "Al", "Al", "Al", "Al", "Al", "Al", "Al", "Al", "Al", "Al", "Al", "Al", "Al", "Al", "Al", "Al", "Al", "Al", "Al", "Al", "Al", "Al", "Al", "Al", "Al", "Al", "Al", "Al", "Al", "Al"], "cartesian_positions_angstrom": [[4.339, 10.887, -19.172], [7.253, 10.888, -19.166], [1.451, 10.888, -19.167], [7.202, 2.72, -19.125], [1.484, 2.719, -19.155], [4.347, 6.841, -19.025], [7.237, 6.817, -18.986], [1.461, 6.819, -18.983], [4.348, 2.758, -18.968], [8.682, 0.601, -17.761], [2.927, 0.696, -17.708], [5.78, 0.697, -17.718], [2.87, 4.799, -17.606], [5.836, 4.794, -17.606], [8.679, 4.731, -17.645], [8.674, 8.819, -17.652], [5.758, 8.874, -17.624], [2.928, 8.873, -17.62], [7.325, 2.58, -16.446], [1.404, 2.59, -16.462], [4.35, 11.026, -16.463], [1.488, 10.942, -16.452], [7.208, 10.946, -16.457], [4.34, 6.658, -16.21], [7.206, 6.909, -16.122], [1.464, 6.895, -16.12], [2.113, 8.672, -14.267], [6.576, 8.667, -14.254], [6.558, 3.331, -14.171], [2.124, 3.331, -14.169], [8.681, 5.074, -14.15], [8.675, 10.534, -14.106], [4.344, 4.846, -14.11], [4.347, 10.259, -13.947], [2.184, 1.581, -12.098], [6.492, 1.579, -12.098], [4.337, 12.236, -12.052], [8.675, 0.053, -12.03], [4.342, 6.146, -11.802], [2.166, 7.652, -11.792], [8.677, 6.165, -11.749], [6.515, 7.653, -11.782], [8.675, 10.802, -9.805], [2.184, 2.989, -9.805], [6.494, 2.99, -9.806], [4.338, 10.823, -9.77], [8.676, 4.5, -9.731], [4.339, 4.535, -9.726], [2.182, 9.284, -9.73], [6.496, 9.287, -9.725], [8.674, 6.114, -7.606], [4.338, 6.131, -7.593], [6.509, 7.676, -7.6], [2.165, 7.676, -7.602], [6.507, 1.528, -7.589], [2.168, 1.528, -7.588], [8.674, 12.272, -7.59], [4.338, 12.286, -7.566], [0.0, 10.731, -5.42], [0.0, 4.599, -5.42], [4.336, 10.731, -5.42], [4.336, 4.599, -5.42], [2.168, 3.066, -5.42], [2.168, 9.198, -5.42], [6.504, 3.066, -5.42], [6.504, 9.198, -5.42], [2.168, 1.533, -3.252], [2.168, 7.665, -3.252], [6.504, 1.533, -3.252], [6.504, 7.665, -3.252], [4.336, 6.132, -3.252], [4.336, 0.0, -3.252], [0.0, 6.132, -3.252], [0.0, 0.0, -3.252], [4.336, 4.599, -1.084], [4.336, 10.731, -1.084], [0.0, 4.599, -1.084], [0.0, 10.731, -1.084], [6.504, 9.198, -1.084], [6.504, 3.066, -1.084], [2.168, 9.198, -1.084], [2.168, 3.066, -1.084], [6.504, 7.665, 1.084], [6.504, 1.533, 1.084], [2.168, 7.665, 1.084], [2.168, 1.533, 1.084], [0.0, 0.0, 1.084], [0.0, 6.132, 1.084], [4.336, 0.0, 1.084], [4.336, 6.132, 1.084], [0.0, 10.731, 3.252], [0.0, 4.599, 3.252], [4.336, 10.731, 3.252], [4.336, 4.599, 3.252], [2.168, 3.066, 3.252], [2.168, 9.198, 3.252], [6.504, 3.066, 3.252], [6.504, 9.198, 3.252], [2.168, 1.533, 5.42], [2.168, 7.665, 5.42], [6.504, 1.533, 5.42], [6.504, 7.665, 5.42], [4.336, 6.132, 5.42], [4.336, 0.0, 5.42], [0.0, 6.132, 5.42], [0.0, 0.0, 5.42], [8.661, 4.524, 7.548], [2.161, 9.294, 7.552], [4.343, 4.523, 7.541], [6.509, 9.269, 7.56], [4.343, 10.804, 7.629], [8.662, 10.814, 7.626], [6.503, 2.982, 7.635], [2.166, 3.002, 7.645], [4.331, 6.207, 9.538], [0.002, 6.184, 9.57], [2.16, 7.673, 9.618], [6.504, 7.69, 9.666], [4.338, 12.256, 9.898], [8.666, 12.248, 9.906], [2.166, 1.55, 9.931], [6.502, 1.589, 9.93], [4.272, 5.041, 11.885], [0.013, 10.398, 11.9], [4.298, 10.421, 11.903], [6.482, 3.453, 11.918], [0.068, 4.976, 11.931], [2.224, 3.289, 12.01], [6.483, 8.823, 12.106], [2.167, 8.696, 12.092], [3.536, 6.903, 13.911], [0.688, 6.876, 13.951], [6.453, 7.134, 14.085], [0.638, 2.846, 14.286], [3.542, 2.784, 14.304], [6.433, 2.742, 14.302], [3.464, 11.193, 14.3], [0.73, 11.199, 14.317], [5.026, 4.926, 15.458], [7.841, 4.929, 15.472], [2.12, 4.981, 15.466], [4.959, 9.007, 15.476], [2.116, 9.065, 15.48], [7.934, 9.004, 15.482], [7.869, 0.822, 15.563], [2.097, 0.895, 15.618], [5.027, 0.798, 15.571], [6.454, 11.032, 16.832], [3.539, 6.983, 16.836], [0.672, 6.985, 16.842], [6.438, 6.963, 16.88], [3.54, 2.89, 16.997], [0.663, 2.89, 16.998], [6.44, 2.903, 17.004], [0.641, 11.064, 17.017], [3.591, 11.061, 16.985], [5.009, 0.845, 18.305], [4.999, 9.018, 18.246], [4.992, 4.93, 18.248], [2.104, 0.845, 18.34], [2.106, 9.008, 18.26], [2.11, 4.928, 18.248], [7.888, 0.839, 18.311], [7.907, 9.012, 18.26], [7.885, 4.925, 18.262], [3.55, 11.06, 19.672], [3.542, 6.967, 19.599], [3.556, 2.873, 19.738], [0.67, 11.066, 19.731], [0.666, 6.962, 19.582], [0.669, 2.891, 19.722], [6.446, 11.06, 19.611], [6.441, 6.947, 19.605], [6.443, 2.877, 19.74], [2.088, 9.002, 21.019], [2.098, 4.903, 21.064], [2.108, 0.834, 21.11], [7.898, 9.012, 21.027], [7.896, 4.91, 21.056], [7.884, 0.844, 21.097], [5.002, 9.008, 21.003], [4.997, 4.91, 21.057], [5.003, 0.838, 21.079]]}}], "notes_on_the_results": {"notes": ["in 1 of its 4 cells the two crystals have mixed, so the interface isn't abrupt: the barrier there is that of the mixed layer found, and not of the contact's own crystal and face, and the interface energy includes the heat of that reaction, as far as this thin cell and short search let it go", "the calculated gap is 0.2 to 0.4 eV narrower than the measured one"]}, "run_times": ["structure search with the learned potential PET-MAD, 8 runs (133 to 192 atoms): 462 to 1,039 s each on 16 vCPUs (AMD EPYC, Intel Xeon).", "r²SCAN relaxation in our DFT code, 4 runs (136 to 192 atoms): 113 to 207 s each on 16 vCPUs (AMD EPYC, Intel Xeon).", "r²SCAN single point in our DFT code (192 atoms): 154 s on 60 vCPUs (AMD EPYC).", "r²SCAN single point in our DFT code (136 atoms): 90 s on 16 vCPUs (AMD EPYC).", "r²SCAN single point in our DFT code, 2 runs (183 to 185 atoms): 91 to 100 s each on 60 vCPUs (AMD EPYC)."]}